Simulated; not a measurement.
{"title": "A matched pair for the selective deposition of Ru: Ru(chd)(CO)₃, with no inhibitor, on Ru(0001) and on SiOCH", "precursor": "Ru(chd)(CO)₃ [tricarbonyl(1,3-cyclohexadiene)ruthenium]", "co-reactant": "H₂ [hydrogen]", "series": ["Selective deposition: each precursor, with no inhibitor, on two surfaces. The first is bare Ru(0001), and the second is methylated amorphous SiO₂ (a model of SiOCH), with 2.8 Si–CH₃ and 1.4 OH per nm²", "Selective deposition: Ru(chd)(CO)₃ [tricarbonyl(1,3-cyclohexadiene)ruthenium], with no inhibitor, on two surfaces. The first is bare Ru(0001), and the second is each member in turn"], "method": "Plane-wave PAW DFT, on periodic slabs. Learned potentials quenched any glass and proposed the poses and paths, and r²SCAN+rVV10 refined the lowest, so it gives the structures, bond lengths and charges. The other functionals' energies are single points on those structures, with hybrids only where the slab has a gap. A lower pose or path may exist, and only a few sorts of first reaction were searched.", "known_errors": "Such calculations failed our test of whether they predict a measured selectivity. A kinetic rule, which we fixed beforehand, turned their energies into a call of growth on one surface, on the other, or with no selectivity. It was right for 22 of 50 published cases (44%), where always saying “no selectivity” is right for 25. Of the 25 selective cases it got 6 and had 3 backwards, and it called 9 of the other 25 selective. Where all the functionals agreed it was right for 19 of 38. On 24 further cases it got 11, as does that same guess. This tests the slabs, the energies and that rule together, and says nothing of any one energy's accuracy. The simpler comparisons of rates that are given here weren't tested themselves, and neither they nor the methods' agreement should be read as a forecast of whether or where a film grows. Each surface is one small, ideal patch, which is taken to stay as it is. A rate is that of the most reactive site that was found, however scarce, so a face with few such sites can seem as reactive as one with many. Steps, grain boundaries, dirt, later reactions, the precursor's decomposition in the gas and the growth of nuclei are left out, so a ratio of first steps' rates isn't a film's selectivity. This method's transition states missed our check against measurements: r²SCAN+rVV10 put 18 of 19, mostly of small molecules on silicon and metals, lower against the gas than experiments do, and was off by 0.38 eV on average (76% of their mean size, or 3.7 decades in a rate at 250 °C), and rev-vdW-DF2 by 0.30 eV (59%). A second check judged r²SCAN+rVV10's mean errors by pass marks that we fixed beforehand. Its measurements are mostly of small molecules, and its desorptions mostly of weakly bound ones, near 200 K. The 55 free-energy barriers to desorption from metals were 22% off, mostly too high, which passes, but is no better than guessing one value for all (rev-vdW-DF2 was 30% off, mostly too low, and misses). Without Au and Ag r²SCAN+rVV10's error is 32%, which would miss. The 31 on bare oxides and graphite were 18% off, which passes (rev-vdW-DF2 was 29% off, and misses). The 20 prefactors of desorption were 1.5 decades off, mostly too high, which only just passes, but is no better than guessing one value for all. The 16 free-energy barriers to a first reaction on metals were 26% off, mostly too low, which misses (rev-vdW-DF2 was 26% off, mostly too low, and misses). The 14 free-energy barriers to a layer's decomposition on metals were 51% off, mostly too high, which misses, and is no better than guessing one value for all (rev-vdW-DF2 was 50% off, and misses). The worst was four times too high, in a perfect layer that left its fragments no free site, and 3 more layers gave no value. The 10 chances that a precursor reacts at a collision were 4.2 decades off, too high in 8, which misses, and is no better than guessing one value for all (rev-vdW-DF2 was 4.0 decades off, too high in 8, and misses). About half of those references are our estimates from the dose that saturates a face, whereas the calculation is for its best site. The 12 chances that H₂ or CH₄ reacts at a collision with a metal were 1.6 decades off, too high in 12, which passes (rev-vdW-DF2 was 1.0 decades off, too high in 10, and passes). The 43 full layers' densities were 27% off, which misses. On metals the outcome was right for 42 of 43 molecules that react on heating, and 18 of 27 that leave whole, which misses. Another 5 of its slowest cases hadn't ended. No rate was checked for a precursor of Mo, Ru or Hf, on a native oxide, or for any precursor on a layer. The SiOCH slab may not be in its lowest form. ", "definitions": "Energies are electronic ones, in eV, with no zero-point term. A binding energy, a top and a reaction energy count from the surface and the molecule apart, and are negative where they lie lower. A reaction's top is its highest saddle, or what stands in for one, and its products may lie higher still. Its barrier is that top above the whole molecule's bound state, as it's given. No barrier was searched between that state and the gas or a path's start, so the desorption barrier is taken as the binding's size. A reaction's values are those of the site where its path was followed, and its product may lie lower at another. A table of the fastest reaction's rates takes each method's own fastest at each temperature. A star marks what is bound to the surface, and ·H a molecule or ligand that has taken up a hydrogen.", "rates": {"about": "Rates are by transition-state theory, from each named method's energies on r²SCAN+rVV10's structures, with a value for each temperature. The spread is the range of the methods' logarithms. rev-vdW-DF2 and optB88-vdW are close kin, so their agreement shows little. Gases are ideal, with their translation, rigid rotation, symmetry number and spin. Calculated vibrations are r²SCAN+rVV10's harmonic ones, of the whole molecule and of the surface's light atoms that it engages. A small imaginary one counts as real, and any under 50 cm⁻¹ is raised to that. Estimated vibrations come from a rule of ours, which turns a gas's rigid motions into soft vibrations and is fitted to calculated ones, so their prefactors are only typical ones. On 919 calculated states, most of them outside that fit, it misses the free energy's thermal part by 12% on average (about 13-fold in a rate at 280 °C), and by far more with bulky ligands, so it's shifted to match a like calculated state where there is one. Every site is taken to cover 0.2 nm², to match the calculated one, to ignore its neighbours and to trap each molecule that strikes it while it's empty. Desorption follows from that by detailed balance. “At once” marks a constant over kT/h, about 10¹³ s⁻¹, where this theory fails and no spread is given. A reaction's rate is how fast an unreacted site is converted for good, if that were its only reaction. A product can fall back until its by-product leaves, or until a further step uses it up, which is assumed to take a second. Only the time that a site spends unreacted is counted, so a rate can exceed that step's. An H atom that splits off an arriving molecule on a metal is assumed not to return. The rate includes the wait for a molecule, so it can't exceed the collisions, and methods that all reach that limit may still differ on the barrier. Tunnelling, other conformers and a weakly bound molecule's free gliding are left out, so the spread isn't the whole error. These are single steps on an ideal face, and not rates of growth.", "celsius": [150, 250, 350], "pressures_Pa": {"precursor": 10, "co-reactant": 100}}, "surfaces": {"Ru(0001)": {"is": "bare Ru(0001)", "work_function_eV": {"r²SCAN+rVV10": 5.15}}, "SiOCH": {"is": "methylated amorphous SiO₂ (a model of SiOCH), with 2.8 Si–CH₃ and 1.4 OH per nm²", "note": "This is one patch of 1.5 nm² of one glass, whose sites differ from each other and from other patches'. It has strained small rings, and hollows about 5 Å deep. Its methyls are all on top, where a real low-k film also has them inside, and often pores.", "slab's_band_edges_from_the_vacuum_eV": {"r²SCAN+rVV10": {"highest_filled": -7.73, "lowest_empty": -1.43}, "HSE06-D3(BJ)": {"highest_filled": -8.57, "lowest_empty": -1.24}}}}, "precursor_on_the_clean_surfaces": {"Ru(0001)": {"cell": "1.01 nm², 64 atoms before the gas, 3×3 k-points and 540 eV", "whole_molecule": {"held_by": "9 bonds between its C and the face's Ru, 3 bonds between its O and the face's Ru and 3 bonds between its Ru and the face's Ru", "shortest_distances_Å": {"its C to the face's Ru": 2.13, "its O to the face's Ru": 2.13, "its Ru to the face's Ru": 2.76}, "its_most_stretched_bond": "C–O, by 9%", "bader_charge_of_the_bound_molecule_e": -1.49, "binding_energy_eV": {"r²SCAN+rVV10": -4.23, "rev-vdW-DF2": -3.58, "optB88-vdW": -3.28, "spread": "0.95 eV (22%)"}, "vibrations": "calculated", "desorption": {"log10_prefactor_per_second_at_250_C": 20.9, "log10_rate_constant_per_second": {"r²SCAN+rVV10": [-29.4, -19.8, -13.3], "rev-vdW-DF2": [-21.7, -13.5, -8.0], "optB88-vdW": [-18.2, -10.7, -5.6], "spread": [11.2, 9.1, 7.7]}}}, "fastest_reaction_by_r²SCAN+rVV10_at_250_C": {"equation": "Ru(chd)(CO)₃ → Ru(chd)(CO)₂* + CO*", "doubts": ["Some of these results are doubtful; see the notes after them."], "sort": "scission of its Ru–CO bond", "lengths_at_its_top_Å": {"Ru–C, parting": 2.95}, "bader_charge_of_the_gas's_atoms_at_its_end_e": -1.12, "barrier_eV": {"r²SCAN+rVV10": 0.16, "rev-vdW-DF2": 0.14, "optB88-vdW": 0.06, "spread": "0.10 eV (62%)"}, "reaction_energy_eV": {"r²SCAN+rVV10": -4.79, "rev-vdW-DF2": -4.15, "optB88-vdW": -3.99, "spread": "0.80 eV (17%)"}, "vibrations": "calculated", "log10_prefactor_per_second_at_250_C": 13.0, "notes_on_the_results": {"doubts": ["Its reaction energy is that of a lower form of the product, to which no way was calculated."]}}, "log10_rate_of_the_fastest_reaction_per_site_per_second": {"r²SCAN+rVV10": [4.2, 4.1, 4.1], "rev-vdW-DF2": [4.2, 4.1, 4.1], "optB88-vdW": [4.2, 4.2, 4.1], "spread": [0.0, 0.1, 0.0]}, "other_reactions": [{"equation": "Ru(chd)(CO)₃ → C₉H₇O₃Ru* + H*, by C–H scission", "doubts": ["Some of these results are doubtful; see the notes after them."], "r²SCAN+rVV10": {"reaction_energy_eV": -3.67}, "notes_on_the_results": {"doubts": ["Another proposed path, which might be lower, came to nothing in DFT."]}}]}, "SiOCH": {"cell": "1.45 nm², 109 atoms before the gas, 1×1 k-points and 540 eV", "whole_molecule": {"held_by": "1 hydrogen bond between its O and the face's H", "shortest_distances_Å": {"its O to the face's H": 2.04}, "bader_charge_of_the_bound_molecule_e": 0.01, "binding_energy_eV": {"r²SCAN+rVV10": -0.68, "rev-vdW-DF2": -0.6, "optB88-vdW": -0.85, "HSE06-D3(BJ)": -0.74, "ωB97M-V": -0.7, "spread": "0.25 eV (37%)"}, "vibrations": "calculated", "desorption": {"log10_prefactor_per_second_at_250_C": 18.3, "log10_rate_constant_per_second": {"r²SCAN+rVV10": [11.5, 12.8, "at once"], "rev-vdW-DF2": [12.5, "at once", "at once"], "optB88-vdW": [9.5, 11.2, 12.3], "HSE06-D3(BJ)": [10.8, 12.2, "at once"], "ωB97M-V": [11.3, 12.7, "at once"], "spread": [3.0, null, null]}}}, "fastest_reaction_by_r²SCAN+rVV10_at_250_C": {"equation": "Ru(chd)(CO)₃ → Ru(chd)(CO)₂* + CO", "sort": "loss of its CO to the gas", "lengths_at_its_top_Å": {"Ru–C, parting": 2.53, "Ru–O, forming": 2.67}, "barrier_eV": {"r²SCAN+rVV10": 1.61, "rev-vdW-DF2": 1.54, "optB88-vdW": 1.51, "HSE06-D3(BJ)": 1.67, "ωB97M-V": 1.59, "spread": "0.16 eV (10%)"}, "reaction_energy_with_the_by_product_in_the_gas_eV": {"r²SCAN+rVV10": 1.0, "rev-vdW-DF2": 1.07, "optB88-vdW": 0.81, "HSE06-D3(BJ)": 0.91, "ωB97M-V": 0.68, "spread": "0.39 eV (39%)"}, "desorption_barrier_of_the_by_product_eV": {"r²SCAN+rVV10": 0.33, "rev-vdW-DF2": 0.33, "optB88-vdW": 0.4, "HSE06-D3(BJ)": 0.37, "ωB97M-V": 0.32, "spread": "0.08 eV (24%)"}, "vibrations": "calculated and estimated", "log10_prefactor_per_second_at_250_C": 12.9}, "log10_rate_of_the_fastest_reaction_per_site_per_second": {"r²SCAN+rVV10": [-11.4, -10.9, -9.4], "rev-vdW-DF2": [-13.4, -11.2, -9.6], "optB88-vdW": [-9.1, -8.5, -7.3], "HSE06-D3(BJ)": [-12.3, -10.9, -9.4], "ωB97M-V": [-11.3, -10.6, -9.1], "spread": [4.3, 2.7, 2.3]}, "other_reactions": [{"equation": "O–H* + Ru(chd)(CO)₃ → O–Ru(CO)₃(chd·H)*", "r²SCAN+rVV10": {"reaction_energy_eV": -0.48}, "notes_on_the_results": {"doubts": ["At 250 °C its product mostly falls back."]}}]}}, "co_reactant_on_the_clean_surface": {"Ru(0001)": {"cell": "1.01 nm², 64 atoms before the gas, 3×3 k-points and 510 eV", "doubts": ["Some of these results are doubtful; see the notes after them."], "whole_molecule": {"held_by": "2 bonds between its H and the face's Ru", "shortest_distances_Å": {"its H to the face's Ru": 1.7}, "its_most_stretched_bond": "H–H, by 28%", "bader_charge_of_the_bound_molecule_e": -0.07, "binding_energy_eV": {"r²SCAN+rVV10": -0.68, "rev-vdW-DF2": -0.51, "optB88-vdW": -0.43, "spread": "0.25 eV (37%)"}, "vibrations": "calculated", "desorption": {"log10_prefactor_per_second_at_250_C": 14.7, "log10_rate_constant_per_second": {"r²SCAN+rVV10": [7.1, 8.5, 9.5], "rev-vdW-DF2": [9.1, 10.2, 10.9], "optB88-vdW": [10.1, 11.0, 11.6], "spread": [3.0, 2.5, 2.1]}}}, "fastest_reaction_by_r²SCAN+rVV10_at_250_C": {"equation": "H₂ → H* + H*", "doubts": ["Some of these results are doubtful; see the notes after them."], "sort": "scission of its H–H bond", "lengths_at_its_top_Å": {"H–H, parting": 1.17}, "bader_charge_of_the_gas's_atoms_at_its_end_e": -0.56, "barrier_eV": {"r²SCAN+rVV10": 0.02, "rev-vdW-DF2": 0.03, "optB88-vdW": 0.04, "spread": "0.02 eV"}, "top_eV": {"r²SCAN+rVV10": -0.66, "rev-vdW-DF2": -0.48, "optB88-vdW": -0.38, "spread": "0.28 eV (42%)"}, "reaction_energy_eV": {"r²SCAN+rVV10": -1.38, "rev-vdW-DF2": -1.17, "optB88-vdW": -1.04, "spread": "0.34 eV (25%)"}, "vibrations": "calculated", "notes_on_the_results": {"doubts": ["By r²SCAN+rVV10 at 250 °C its H could return within a second, so its rate holds only if that H is carried off."]}}, "log10_rate_of_the_fastest_reaction_per_site_per_second": {"r²SCAN+rVV10": [6.3, 6.2, 6.2], "rev-vdW-DF2": [6.3, 6.2, 6.2], "optB88-vdW": [6.3, 6.2, 6.2], "spread": [0.0, 0.0, 0.0]}, "notes_on_the_results": {"doubts": ["The bound molecule has a bond far longer than in the gas (H–H, by 28%), so it's only loosely called whole."]}}}, "co_reactant_on_what_the_precursor_leaves_at_250_C": {"SiOCH": {"the_fragment": "It's the product of Ru(chd)(CO)₃ → Ru(chd)(CO)₂* + CO. The fragment is taken as given. By r²SCAN+rVV10 at 250 °C and 10 Pa it forms at 10^-10.9 s⁻¹ for each site. An atom that is called the face's may be the fragment's.", "cell": "1.45 nm², 128 atoms before the gas, 1×1 k-points and 540 eV", "whole_molecule": {"held_by": "no bond or hydrogen bond, going by distances", "shortest_distances_Å": {"its H to the face's H": 2.54}, "bader_charge_of_the_bound_molecule_e": 0.0, "binding_energy_eV": {"r²SCAN+rVV10": -0.08, "rev-vdW-DF2": -0.09, "optB88-vdW": -0.12, "HSE06-D3(BJ)": -0.1, "ωB97M-V": -0.1, "spread": "0.04 eV"}, "vibrations": "calculated", "desorption": {"log10_prefactor_per_second_at_250_C": 12.2, "log10_rate_constant_per_second": {"r²SCAN+rVV10": [12.3, 12.3, 12.3], "rev-vdW-DF2": [12.2, 12.2, 12.2], "optB88-vdW": [11.8, 11.9, 11.9], "HSE06-D3(BJ)": [12.0, 12.1, 12.1], "ωB97M-V": [12.1, 12.2, 12.1], "spread": [0.5, 0.4, 0.4]}}}, "fastest_reaction_by_r²SCAN+rVV10_at_250_C": {"equation": "Ru(chd)(CO)₂* + H₂ → Ru(chd)(CO)₂(H₂), which leaves the face", "sort": "displacement of the whole fragment from the face", "lengths_at_its_top_Å": {"Ru–O, parting": 3.09, "Ru–H, forming": 2.75}, "barrier_eV": {"r²SCAN+rVV10": 0.35, "rev-vdW-DF2": 0.32, "optB88-vdW": 0.36, "HSE06-D3(BJ)": 0.35, "ωB97M-V": 0.4, "spread": "0.08 eV (23%)"}, "top_eV": {"r²SCAN+rVV10": 0.27, "rev-vdW-DF2": 0.23, "optB88-vdW": 0.23, "HSE06-D3(BJ)": 0.24, "ωB97M-V": 0.3, "spread": "0.07 eV (26%)"}, "reaction_energy_with_the_by_product_in_the_gas_eV": {"r²SCAN+rVV10": 0.2, "rev-vdW-DF2": 0.15, "optB88-vdW": 0.42, "HSE06-D3(BJ)": 0.16, "ωB97M-V": 0.17, "spread": "0.27 eV (135%)"}, "desorption_barrier_of_the_by_product_eV": {"r²SCAN+rVV10": 0.57, "rev-vdW-DF2": 0.49, "optB88-vdW": 0.69, "HSE06-D3(BJ)": 0.62, "ωB97M-V": 0.59, "spread": "0.20 eV (35%)"}, "vibrations": "calculated", "log10_prefactor_per_second_at_250_C": 12.0}, "log10_rate_of_the_fastest_reaction_per_site_per_second": {"r²SCAN+rVV10": [1.8, 2.6, 3.1], "rev-vdW-DF2": [2.2, 2.9, 3.4], "optB88-vdW": [2.2, 2.9, 3.4], "HSE06-D3(BJ)": [2.2, 2.8, 3.3], "ωB97M-V": [1.4, 2.3, 2.8], "spread": [0.8, 0.6, 0.6]}, "other_reactions": [{"equation": "Ru(chd)(CO)₂* + H₂ → RuH(CO)₂(chd·H)*, and then RuC₈H₁₀O₂ leaves to the gas", "doubts": ["Some of these results are doubtful; see the notes after them."], "r²SCAN+rVV10": {"top_eV": 0.31, "reaction_energy_with_the_by_product_in_the_gas_eV": 0.08}, "notes_on_the_results": {"doubts": ["Its by-product was taken away and the rest relaxed. A short scan of any bond that held it met nothing harder than the reaction itself, but no saddle was searched for, so the rate is an upper limit."]}}, {"equation": "Ru(chd)(CO)₂* + H₂ → Ru(chd)(CO)(H₂)* + CO", "doubts": ["Its top is the highest structure on the lowest way through all that DFT's search calculated, and may be no true saddle.", "Where a top has no imaginary vibration, its softest one is taken as the reaction's.", "Some of these results are doubtful; see the notes after them."], "r²SCAN+rVV10": {"top_eV": 1.33, "reaction_energy_with_the_by_product_in_the_gas_eV": 1.46}, "notes_on_the_results": {"doubts": ["Its top has no imaginary vibration among the atoms that were moved, so it's very flat, or needs more of the face to move."]}}]}}, "comparison": {"about": "These are calculated steps on ideal slabs, and no forecast of whether or where a film grows, even where the methods agree. A rule that we built on such steps called 22 of 50 published cases of selective deposition rightly (44%), where always saying “no selectivity” gets 25. What follows comes from the same states as the rates above. The precursor's uptake is how often an empty site gains it for at least a second. Where the bound molecule stays that long, every collision is assumed to count, less any that a calculated saddle before that state turns back. Otherwise it's the collisions times the chance of its likeliest reaction that leaves its central atom there. It has a range where a product can fall back or carry that atom off, or where the whole molecule, if it ignored its neighbours, would fill most sites but leaves within a second, as the further step that uses that state up takes a second or no time. Where r²SCAN+rVV10 has a by-product leave within that second, its calculated exit is the further step, and gives no range.", "log10_of_the_precursor's_uptake_on_Ru(0001)_over_that_on_SiOCH": {"r²SCAN+rVV10": ["14.6 to 15.6", "13.1 to 15.1", "12.0 to 13.5"], "rev-vdW-DF2": ["15.1 to 17.6", "13.5 to 15.3", "12.4 to 13.7"], "optB88-vdW": ["11.7 to 13.3", "10.7 to 12.6", "10.0 to 11.4"], "spread": [4.3, 2.8, 2.4]}, "at_250_C": "By r²SCAN+rVV10, on Ru(0001) the precursor binds by 4.2 eV and stays, and is assumed to be taken up at every collision, which is an upper limit, as any barrier on its way in is left out. On SiOCH the precursor is taken up by reacting (Ru(chd)(CO)₃ → Ru(chd)(CO)₂* + CO), at under 10^-10 s⁻¹, or at about 10^-9 s⁻¹ if the product of another path (O–H* + Ru(chd)(CO)₃ → O–Ru(CO)₃(chd·H)*), which can fall back, is used up at once. Its calculated uptake is at least tenfold faster on Ru(0001) by all 3 methods."}}